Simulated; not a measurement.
{"formula": "Cu2CdSiS4", "space_group": "I-42m", "property": "lattice thermal conductivity", "of": {"temperature_K": 300}, "method": {"name": "the phonons' Boltzmann equation with three-phonon, four-phonon and isotope scattering, and wave-like tunnelling between branches, on forces from r²SCAN", "program": "Our DFT code, phono3py 4.13 and FourPhonon 1.3, with our own scripts for the force constants", "known_error": "In our test of r²SCAN near 300 K on 44 crystals that are bonded in three dimensions, it lay typically 13% above single crystals' measured values and 50% above polycrystals', and one in ten was off by a factor of 2."}, "notes": ["The crystal is taken as perfectly ordered, and any mixing of its elements on one kind of site, as in a solid solution, would usually lower the conductivity, and greatly if their masses differ widely.", "The conductivity is a mean over directions, for the perfect lattice as it is at 0 K, whether or not that survives to this temperature.", "The force constants were fitted to the forces in 140 randomly displaced supercells, with Born charges found by perturbation theory in our DFT code with r²SCAN.", "The strongest bonds set the cubic forces' share, which says little of a loosely held atom.", "The carriers' medians are weighted by the heat that each mode carries, and that of the free path needn't be the product of the other two. These medians follow whichever modes still carry the heat, so more scattering can raise them.", "Branches are counted from the lowest at each wavevector.", "The phonons' mesh has 1,210 wavevectors, and a listed mode's share of the heat is that of all its equivalent wavevectors together. The modes nearest Γ also stand for the longer waves that the mesh misses, so their shares, and those of the lowest frequencies, depend on the mesh. The four-phonon rates are sampled at random, so the lifetime and share of a mode that is scattered mostly that way can be far off.", "Tunnelling between branches is in the conductivity, and is left out of the shares of the heat and of the medians.", "The grains' walls are taken to scatter every phonon. The values by axis within one grain have the bulk crystal's tunnelling.", "Wavevectors q are in the reciprocal axes of the conventional cell.", "The remaining notes are on the crystal's structure and ground state.", "r²SCAN puts Cu's and Ag's filled d levels too high, so such a compound's gap is typically 0.6 to 1.1 eV too narrow, and can close."], "structure": {"cell": {"a": 5.457, "c": 10.252}, "sites": [["Cu", "4d", 0, 0.5, 0.25], ["Cd", "2a", 0, 0, 0], ["Si", "2b", 0, 0, 0.5], ["S", "8i", 0.2186, 0.2186, 0.3705]], "relaxed_in": "r²SCAN", "starting_structure": "a calculated one from the Alexandria database"}, "values": {"conductivity_W_per_m_K": 4.3, "conductivity_by_axis_W_per_m_K": {"a": 4.8, "b": 4.8, "c": 3.4}, "isotopically_pure_conductivity_W_per_m_K": 4.4, "conductivity_in_100_nm_grains_W_per_m_K": 2.0, "conductivity_by_axis_within_one_100_nm_grain_W_per_m_K": {"a": 2.2, "b": 2.2, "c": 1.6}, "frequency_below_which_heat_is_carried_in_100_nm_grains_cm-1": {"50%": 43, "90%": 82}, "percent_of_heat_by_the_lowest_three_branches_in_100_nm_grains": 82, "lattice_thermal_diffusivity_mm2_per_s": 2.2, "isochoric_heat_capacity_MJ_per_m3_K": 1.92, "heat_carriers": {"median_free_path_nm": 130, "median_speed_km_per_s": 2.6, "median_lifetime_ps": 46, "percent_of_heat_capacity_that_carries_half_the_heat": 0.24}, "frequency_below_which_heat_is_carried_cm-1": {"50%": 33, "90%": 63}, "percent_of_heat_by_frequency_cm-1": {"0 to 20": 19, "20 to 30": 22, "30 to 40": 18, "40 to 50": 23, "50 to 60": 7, "60 to 70": 4, "70 to 80": 2, "over 80": 5}, "percent_of_heat_by_branch": {"1": 32, "2": 30, "3": 29, "4": 2, "5": 2, "6": 2, "7 to 24": 3}, "modes_that_carry_the_most_heat": [{"branch": 3, "at": "q = (1/11, 0, 0)", "equivalent_wavevectors": 4, "frequency_cm-1": 28, "speed_km_per_s": 5.0, "lifetime_ps": 100, "percent_of_heat": 9.1}, {"branch": 3, "at": "q = (1/11, 1/11, 0)", "equivalent_wavevectors": 4, "frequency_cm-1": 42, "speed_km_per_s": 5.1, "lifetime_ps": 68, "percent_of_heat": 5.6}, {"branch": 2, "at": "q = (1/11, 0, 0)", "equivalent_wavevectors": 4, "frequency_cm-1": 17, "speed_km_per_s": 2.8, "lifetime_ps": 190, "percent_of_heat": 5.5}, {"branch": 3, "at": "q = (0, 0, 1/5)", "equivalent_wavevectors": 2, "frequency_cm-1": 30, "speed_km_per_s": 4.4, "lifetime_ps": 120, "percent_of_heat": 5.2}, {"branch": 1, "at": "q = (1/11, 0, 0)", "equivalent_wavevectors": 4, "frequency_cm-1": 16, "speed_km_per_s": 3.0, "lifetime_ps": 150, "percent_of_heat": 4.8}, {"branch": 3, "at": "q = (1/11, 0, 1/5)", "equivalent_wavevectors": 8, "frequency_cm-1": 43, "speed_km_per_s": 4.5, "lifetime_ps": 33, "percent_of_heat": 4.8}, {"branch": 1, "at": "q = (1/11, 0, 1/5)", "equivalent_wavevectors": 8, "frequency_cm-1": 17, "speed_km_per_s": 2.0, "lifetime_ps": 140, "percent_of_heat": 3.8}, {"branch": 2, "at": "q = (1/11, 0, 1/5)", "equivalent_wavevectors": 8, "frequency_cm-1": 27, "speed_km_per_s": 2.9, "lifetime_ps": 51, "percent_of_heat": 3.1}], "heat_capacity_weighted_anharmonic_linewidth_percent_of_frequency": 3.4, "cubic_forces_at_classical_thermal_displacements_percent_of_harmonic": 20, "four_phonon_percent_of_heat_carrying_phonons_scattering": 17, "tunnelling_percent_of_conductivity": 3}, "ground_state": {"method": "r²SCAN", "program": "our DFT code", "energy_above_hull_meV_per_atom": 0, "magnetic_order": "none"}, "repeats": [{"of": "the phonons' Boltzmann equation", "report": ["Lattice thermal conductivity at 300 K: 4.32 W/(m K), as a mean over directions. phono3py solved the phonons' Boltzmann equation with three-phonon and isotope scattering, and FourPhonon's rates of four-phonon scattering. The force constants were fitted to the forces of VASP's r²SCAN in 140 randomly displaced supercells, with Born charges found by perturbation theory in our DFT code with r²SCAN. VASP repeated the displaced supercells, on our DFT code's structure, and its restoring forces differ by 1.0%. The whole fit was made again, to its forces alone.", "It is 4.74 in the plane of a and b, and 3.48 along c.", "The heat capacity is 1.92 MJ/(m³ K). In displacements as large as classical thermal motion's, the cubic forces are 20% of the harmonic ones. The strongest bonds set that figure, which says little of a loosely held atom. Over all the modes, most of which carry little heat, the phonons' widths are on average 3.4% of their frequencies. Four-phonon collisions make 16% of the scattering of those that carry the heat.", "Half of the heat is carried by phonons below 34 cm⁻¹, and nine tenths below 62, in a spectrum that reaches 532 and whose widest gap runs from 383 to 476. Half is carried by free paths of over 130 nm, in modes that hold 0.24% of the heat capacity. Half is carried by phonons that are faster than 2.6 km/s, and half by those that live longer than 45 ps. These medians follow whichever modes still carry the heat, so more scattering can raise them.", "It would be 20% higher without four-phonon scattering, 1% higher with one isotope of each element, and the same by relaxation times, which treat every collision as resisting the flow. Tunnelling between modes gives 4% of it, or 0.16 W/(m K), which is left out of the shares of the heat above. Our own correction for the longest sound waves, which phono3py's mesh samples poorly, gives 19% of it. In grains of 100 nm, whose walls scatter every phonon, it is 1.99 W/(m K), or 46% as much. Tunnelling isn't calculated again for the mean values without four-phonon scattering, with one isotope of each element and in grains, but is held at 0.16 W/(m K).", "Any Born charges are our DFT code's, and the same programs solved the Boltzmann equation for both."], "run_times": {"this_calculation": ["phono3py and FourPhonon, phonon Boltzmann transport with three-phonon scattering and randomly sampled four-phonon processes, after a fit of force constants to given forces (8 atoms, 1,210 three-phonon q-points): 3.2 min on 16 vCPUs (AMD EPYC)."]}}], "notes_on_the_results": {"notes": ["The conductivity would be 21% higher without four-phonon scattering, and unchanged in the relaxation-time approximation.", "Our own correction for the longest sound waves, which phono3py's mesh samples poorly, gives 19% of the conductivity.", "Tunnelling isn't calculated again for the mean values without four-phonon scattering, with one isotope of each element and in grains, but is held at 0.14 W/(m K).", "By the fitted force constants, the lowest optical mode at Γ is 61 cm⁻¹, moving the atoms mostly perpendicular to c, with 46% of its kinetic energy on Cd, 38% on Cu and 16% on S; and the lowest mode of the waves that double the cell, at q = (1/2, 0, 1/2), is 51 cm⁻¹, moving the atoms mostly along c, with 74% of its kinetic energy on Cd, 15% on S and 10% on Cu.", "A separate calculation of its harmonic spectrum, by frozen waves, found no imaginary mode at its own wavevectors."]}, "run_times": {"this_property": ["Our DFT code, r²SCAN single point, 70 runs: from 8 s (40 atoms, 9 k-points) to 25 s (40 atoms, 12 k-points) on 16 vCPUs (AMD EPYC), summing to 15 min.", "Our DFT code, r²SCAN single point, 74 runs: from 14 s (24 atoms, 12 k-points) to 41 s (40 atoms, 2×2×2 k-mesh) on 4 vCPUs (AMD EPYC), summing to 29 min.", "Our DFT code, r²SCAN DFPT permittivity and Born charges with their ground state (8 atoms, 147 k-points, further k-points of its own for the field's response): 22 s on 16 vCPUs (AMD EPYC).", "phono3py and FourPhonon, phonon Boltzmann transport with three-phonon scattering and randomly sampled four-phonon processes, after a fit of force constants to given forces (8 atoms, 1,210 three-phonon q-points): 3.5 min on 16 vCPUs (AMD EPYC)."]}}